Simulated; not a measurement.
{"formula": "U2AsON", "space_group": "P3m1", "property": "magnetic ground state among collinear orders", "method": {"name": "r²SCAN", "program": "dft", "known_error": "On compounds of Ce, Yb and the actinides in our tests, it told rightly whether a magnet has a net moment or is an antiferromagnet in 29 of 41, and gave moments to 30 of 43 that have no magnetic order. Its competing phases and elements may have used any of our builds. Put on one zero, their energies agreed within 0.13 meV per atom in nine of ten, but about one magnetic run in fifty ended in another state."}, "notes": ["The moments are spins alone, and a site's is that within a sphere whose radius is about 0.4 of its atom's shortest bond.", "A label such as U1 counts that element's sites, in the structure's order.", "The values with spin–orbit coupling rest on a further run, with no atom moved and the spins started along c. All the others leave it out. A small change in an actinide's spin doesn't show that the coupling matters little.", "The polarisation is averaged over about 0.1 eV.", "A partly filled 5f shell has several states in r²SCAN, and a calculation can end in one that is up to 0.1 eV per atom above the lowest, with another gap and another ranking of the magnetic orders. In our tests, r²SCAN's volumes for metals with moments on uranium ran from 4% too small to 7% too large.", "The moments on uranium are the spins alone, without the orbital moment, which opposes the spin and is usually as large or larger. The real moments on uranium, and their order, may be quite different, and in many such metals they vanish.", "The fillings of the 5f orbitals in these states weren't compared, so some of the difference between them may not be a coupling of the spins.", "r²SCAN can give a metal moments that are too large, or that the real one lacks, and can choose the wrong order."], "caution": "Some of these results are doubtful; see the notes after them.", "values": {"magnetic_order": "ferromagnetic", "kind_of_order_is_decided_in_this_method": true, "net_moment_μB_per_formula_unit": 4.0, "magnetisation_T": 0.52, "site_moments_μB": {"U1": 1.64, "U2": 1.65, "As": -0.13, "O": -0.05, "N": -0.13}, "spin_polarisation_at_fermi_level_percent": 100, "whole_band_gap_of_the_insulating_spin_eV": 1.26, "with_spin_orbit": {"sizes_of_spin_moments_μB": {"U": 1.5}, "net_spin_moment_μB_per_formula_unit": 3.72}, "without_it_on_the_same_k_points": {"sizes_of_spin_moments_μB": {"U": 1.66}, "net_spin_moment_μB_per_formula_unit": 4.0}, "list_of_orders_from_another_structure_or_filling": [{"order": "parallel spins", "energy_meV_per_magnetic_atom": 0}, {"order": "spins opposed in all of the U1–U2 pairs at 3.67 Å, all at 3.71 Å and none at 4.47 Å", "energy_meV_per_magnetic_atom": 45}, {"order": "spins opposed in none of the U1–U2 pairs at 3.67 Å, all at 3.71 Å and 2/3 at 4.47 Å", "energy_meV_per_magnetic_atom": 69}, {"order": "spins opposed in half of the U1–U2 pairs at 3.67 Å, none at 3.71 Å and 2/3 at 4.47 Å", "energy_meV_per_magnetic_atom": 70}]}, "structure": {"cell": {"a": 3.893, "c": 6.777}, "sites": [["U", "1a", 0, 0, 0], ["U", "1b", "1/3", "2/3", 0.4297], ["As", "1c", "2/3", "1/3", 0.7131], ["O", "1a", 0, 0, 0.3455], ["N", "1b", "1/3", "2/3", 0.0969]], "relaxed_in": "r²SCAN", "starting_structure": "a guess, made by putting other elements into another crystal's structure, and relaxing or resizing it with learned potentials"}, "ground_state": {"method": "r²SCAN", "program": "dft", "energy_above_hull_meV_per_atom": 7}, "notes_on_the_results": {"notes": ["By their coarse meshes of k-points, the list's energies can be several meV off.", "The runs in the list of orders had another structure, spin state or filling of the orbitals than the ground state, so their energies don't measure the coupling of its spins.", "This is the lowest state found from 22 collinear starts. The list's distances and energies, per U, are from rougher runs with fewer k-points, on one structure close to the final one. With the two compared states relaxed and with the full k-points, the best other state (spins opposed in none of the pairs at 3.67 Å, half at 3.71 Å and 1/3 at 4.47 Å) lies 42 meV per U higher. The list leaves out further states, from +70 up.", "Parallel spins gain 22 meV per U on leaving the crystal's symmetry, under which the electrons share a degenerate level's orbitals equally. That comes from filling some of those orbitals rather than others, together with the distortion, and mostly from the filling if the atoms hardly move.", "Spin–orbit coupling, which the search of orders leaves out, splits an f shell's levels by itself, so the real crystal may gain nothing by distorting.", "A distortion to a lower symmetry strains the crystal by up to 0.5% and shifts atoms by up to 0.03 Å, which is averaged out in the structure that is given.", "It is a half-metal, with its gap in the minority spin. DFT can miss strong correlation in the 5f bands of uranium, so the real states at the Fermi level may be quite different."]}}